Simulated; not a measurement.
{"formula": "Mg2Rh4AlSi", "space_group": "P4/mmm", "property": "optical response and colour of a metal", "method": {"name": "r²SCAN", "program": "dft", "known_error": "In our tests on 21 metals, its reflectance near 633 nm missed the measured one by 4 percentage points in the median, but by 19 to 28 in copper, TiN and AuAl₂, and in an earlier test by 38 in VN."}, "notes": ["The spectrum is that of independent particles, without local fields or spin–orbit coupling. The free electrons' damping isn't calculated, but taken as 0.1 eV. The transitions between bands are smeared by 0.1 eV, and their lifetimes, which would smooth peaks and dips, are left out.", "A reflectance is a flat surface's at normal incidence, and the colour is that of its mirror reflection in daylight. They and ε are means over polarisations. The film is free-standing and has that mean ε, and the sunlight is AM1.5G. The sphere is far smaller than the wavelength, and a value for a range is a mean over photon energy.", "The lowest plasmon is taken as the first energy at which ε₁ rises through zero with an ε₂ under 2, or under 5 if that zero is sharp. The strongest peak of energy loss can lie far higher. Over 8 eV ε₁ often grazes zero, so the plasmon can be many eV wide, and another zero could have counted. Its energy hasn't been tested against measurement."], "structure": {"cell": {"a": 4.233, "c": 6.002}, "sites": [["Mg", "1a", 0, 0, 0], ["Mg", "1d", 0.5, 0.5, 0.5], ["Rh", "4i", 0, 0.5, 0.2433], ["Al", "1b", 0, 0, 0.5], ["Si", "1c", 0.5, 0.5, 0]], "relaxed_in": "r²SCAN", "starting_structure": "a guess, made by putting other elements into a known structure and scaling its cell"}, "values": {"unscreened_plasma_energy_of_free_electrons_eV": 4.83, "least_unscreened_plasma_energy_over_polarisations_eV": 4.67, "polarisation_of_plasmon_and_onset": "none, as they are those of the mean ε", "lowest_plasmon_eV": 19.05, "interband_onset_eV": null, "reflectance_percent": {"450 nm": 51, "550 nm": 51, "633 nm": 53, "650 nm": 54}, "permittivity_at_633_nm": {"ε1": -0.84, "ε2": 18}, "interband_ε2": {"0.5 eV": 19, "0.75 eV": 18, "1 eV": 22, "1.25 eV": 24, "1.5 eV": 24, "2 eV": 18, "3 eV": 9.5, "5 eV": 5.2}, "plasmonic_quality_−ε1/ε2_at_633_nm": 0.05, "colour_CIELAB": {"L*": 77, "a*": 0, "b*": 2, "C*": 2}, "sunlight_absorbed_by_an_opaque_piece_percent": 45, "daylight_through_a_10_nm_film_percent": 27, "width_of_hyperbolic_range_eV": 0.0, "absorption_of_a_small_sphere_in_water_um2_per_um3": {"400 to 700 nm": 19, "700 to 1350 nm": 5.9}, "mean_interband_ε2_from_800_to_2500_nm": 21}, "ground_state": {"method": "r²SCAN", "program": "dft", "energy_above_hull_meV_per_atom": 0, "magnetic_order": "none"}, "notes_on_the_results": {"notes": ["The free electrons' plasma energy is 4.83 eV (4.9 across c and 4.7 along c). The mean ε₁ first rises through zero at 0.98 eV, but with an ε₂ of 24 that is too damped to count as a plasmon. The lowest zero that is sharp, or has little loss, is the plasmon at 19.05 eV.", "Up to 8 eV, the mean ε₂ of the transitions between bands has local peaks of 24 at 1.3 eV and 9.9 at 5.6 eV. It is already over 1 at 0.3 eV, the lowest energy that is looked at, so no onset is given. A clear window, in which it stays under 1 just above the plasmon, is looked for only where the plasmon lies under 5 eV.", "Between 0.5 and 5 eV, a small sphere of it in water absorbs with its most prominent peak at 4.43 eV, where its cross-section for each volume is 59 μm² per μm³ and ε is −0.16 + 5.6i for the polarisation that absorbs most. The sphere's plasmon needs ε₁ near −3.5 and a small ε₂.", "From 3.32 eV to 3.59 eV, ε₁ is negative for one polarisation and positive for another, and that is the widest of several such stretches. But to count as hyperbolic it has to be larger in size than ε₂ in both, and no such range is 0.05 eV wide. Within that stretch it comes nearest at 3.56 eV, where ε is −0.23 + 9.5i across c and 0.27 + 10i along c."]}, "run_times": {"this_property": ["r²SCAN single point with independent-particle optics (8 atoms, 500 k-points, 103 bands, k·p interpolation between the k-points): 59 s on 4 vCPUs (AMD EPYC)."]}}